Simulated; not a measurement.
{"formula": "C11H16N2O2SiW", "space_group": "P-1", "property": "band gap", "method": {"name": "HSE06, without phonons or spin–orbit coupling, but for the values that name the coupling", "program": "dft", "known_error": ""}, "notes": ["HSE06's band edges were sought on its k-mesh, at points where the ground state's bands lie at or near their edges, and where its own levels pointed to a narrower gap. So a place that symmetry doesn't fix is usually taken from those bands, and is only rough.", "The change that spin–orbit coupling makes to the gap is from HSE06 made self-consistent with it.", "Coordinates of k are in the reciprocal axes of the conventional cell."], "structure": {"cell": {"a": 6.224, "b": 10.512, "c": 10.741, "alpha": 103.82, "beta": 95.32, "gamma": 93.74}, "sites": [["N", "2i", 0.0326, 0.3276, 0.1859], ["N", "2i", 0.1687, 0.3707, 0.2757], ["H", "2i", 0.0724, 1.0006, 0.1452], ["H", "2i", 0.174, 0.4079, 0.9078], ["H", "2i", 0.2076, 0.752, 0.4633], ["H", "2i", 0.1779, 0.8709, 0.6066], ["H", "2i", 0.1933, 0.7054, 0.6102], ["H", "2i", 0.1635, 0.4389, 0.6875], ["H", "2i", 0.2323, 0.0298, 0.4691], ["H", "2i", 0.2409, 0.6176, 0.1943], ["H", "2i", 0.2796, 0.1714, 0.9362], ["H", "2i", 0.2832, 0.1835, 0.2598], ["H", "2i", 0.2283, 0.1161, 0.6316], ["H", "2i", 0.212, 0.5026, 0.5541], ["H", "2i", 0.3959, 0.8724, 0.229], ["H", "2i", 0.4566, 0.3194, 0.3557], ["H", "2i", 0.4239, 0.4377, 0.6338], ["H", "2i", 0.4617, 0.1331, 0.5524], ["W", "2i", 0.149, 0.7407, 0.9659], ["Si", "2i", 0.1706, 0.2629, 0.4853], ["C", "2i", 0.0684, 0.3179, 0.8814], ["C", "2i", 0.0637, 0.8976, 0.1449], ["C", "2i", 0.1235, 0.1935, 0.8978], ["C", "2i", 0.1298, 0.7697, 0.5523], ["C", "2i", 0.1525, 0.6958, 0.1714], ["C", "2i", 0.2342, 0.8296, 0.1898], ["C", "2i", 0.2882, 0.2777, 0.3312], ["C", "2i", 0.2849, 0.1228, 0.5397], ["C", "2i", 0.2499, 0.4248, 0.6021], ["C", "2i", 0.315, 0.8646, 0.8945], ["C", "2i", 0.3888, 0.6339, 0.9193], ["O", "2i", 0.4154, 0.9402, 0.8543], ["O", "2i", 0.4681, 0.43, 0.1043]], "relaxed_in": "r²SCAN+rVV10", "starting_structure": "a measured one from the Crystallography Open Database"}, "values": {"band_gap_eV": 3.07, "gap_type": "indirect, but nearly direct", "valence_top_at": "zone-boundary point k = (0, 0.5, −0.5)", "conduction_bottom_at": "near k = (0.35, 0.22, −0.08)", "least_direct_gap_eV": 3.1, "least_direct_gap_at": "zone-boundary point k = (0, 0.5, 0)", "band_gap_with_spin_orbit_eV": 3.06, "least_direct_gap_with_spin_orbit_eV": 3.08}, "ground_state": {"method": "r²SCAN+rVV10", "program": "dft", "energy_above_hull_meV_per_atom": 343, "band_gap_eV": 2.41, "band_gap_with_spin_orbit_eV": 2.4, "magnetic_order": "none"}, "notes_on_the_results": {"notes": ["The remaining notes are on the crystal's structure and ground state.", "Its volume ends 6% smaller than in the measured structure from which it began. The calculation leaves out thermal and zero-point expansion."]}, "run_times": {"this_property": ["HSE06 single point with band energies (66 atoms, 16 k-points, bands at 5 k-points): 54 s on 32 vCPUs (Intel Xeon).", "HSE06 single point with band energies (66 atoms, 6 k-points, bands at 3 k-points): 46 s on 16 vCPUs (Intel Xeon).", "HSE06+SOC single point with band energies (66 atoms, 6 k-points, bands at 3 k-points): 2.8 min on 32 vCPUs (Intel Xeon).", "Together these used 2.2 vCPU-hours."]}}